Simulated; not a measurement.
{"what": "Modifying a surface, as before an etch: O replaced by 2 Cl, on bare rutile SnO₂(110)", "coverage": "4 exchanges in the cell, which is 3.1 per nm², or 2/3 for each (1×1) cell of the unreconstructed face", "series": "The coverage changes, through 1, 2, 3, 4, 6 and 9 in the cell.", "method": "Plane-wave PAW DFT in our DFT code, with a smooth cutoff centred on 570 eV, a Γ-centred 2×2 mesh, a dipole correction, and Gaussian smearing of 0.02 eV, extrapolated to zero. Slabs and gases were relaxed in r²SCAN+rVV10. RPBE, rev-vdW-DF2 and HSE06 are single points on the r²SCAN+rVV10 structures and lattice, and of those only rev-vdW-DF2 has dispersion. The cell keeps the untreated lattice, so a modified layer can be strained. Energies have no zero-point, thermal or spin–orbit terms, and none is a barrier. Each slab's energy had a search for lower electronic states, spin-polarised ones included (a lighter one in HSE06). Each gas is the lowest of a few shapes, in each functional's own lowest spin, which needn't be the measured ground state.", "starting_surface": "Sn₄₈O₉₆, over 128.8 Å². The slab was cut from the bulk crystal, with 4 trilayers, of which the lowest 2 are held. Its back is bare and relaxed. Binding on this face changes with the number of layers. On the bare slab, split water is bound about 0.1 eV (6%) more weakly than with five or six.", "search": "Basin hopping with short anneals, on the learned potentials PET-MAD-XS and PET-MAD-S (1.6), which have no spin, tried 11,458 structures, with the added atoms on the surface, in its bonds and beneath it. The lowest structures at a lower coverage (repeated at other sites) and with other added elements were also tried here, first on a learned potential. The surface's own atoms could move, but none was added or lost beyond the exchange, which fixes only the net composition. A structure didn't count if a molecule had come off, if two like added atoms had bonded, if one lay among the held atoms, or if it stood over 6 Å above the starting top. DFT calculated 16 of them and relaxed 8, with PET-MAD-S choosing the optimiser's steps. The lowest in this cell needn't be the real surface's form, nor one that it can reach.", "known_errors": "This surface's values haven't been checked against measurements. On elemental metals, r²SCAN+rVV10 overbound 14 measured adatoms by a mean 12% of their bonds (0.41 eV), and RPBE erred by 5%. Against nine measured enthalpies of reactions among main-group gases, the bare electronic energies were off by a mean 2% (0.16 eV) in r²SCAN+rVV10, 8% in RPBE, 5% in rev-vdW-DF2 and 2% in HSE06. Against four of tungsten's fluorides, which also lack spin–orbit coupling, r²SCAN+rVV10 overbound by a mean 7% (0.9 eV). Removal energies haven't been checked against measurements, and aren't etch rates. They can jump by several eV between coverages, with how well the hole heals. Of about 1,600 whose remaining atoms another calculation also reached, a fifth were over 10% lower with the rest in its lowest known form. RPBE's removal energies can be far below the others'. In one test each on Si, TiN and HfO₂, relaxing the slabs in RPBE at its own volume raised them by 1, 5 and 19% (up to 0.65 eV), which closed under a fifth of that difference. A second search, twice as hard and from another seed, ended over 0.05 eV a cell above or below the first in 3 of 78 plain overlayers, and in 33 of 76 rebuilt layers. Those 33 differed by a median 3% of the mean reaction energy (0.04 eV), and four by over 10%. On the same structures and one k-point, VASP differed from our DFT code by a mean 0.7% in both 173 reaction energies (0.01 eV) and 100 removal energies (0.03 eV).", "lowest_structure_in_r²SCAN+rVV10": "The added atoms lie on the surface, and break none of its back bonds.", "reaction_energies_eV (negative is downhill)": [{"reaction": "O(surface) + 2 HCl(g) → 2 Cl(surface) + H₂O(g)", "mean_from_the_starting_surface": {"r²SCAN+rVV10": -2.09, "RPBE": -1.11, "rev-vdW-DF2": -1.79, "HSE06": -1.75}, "methods_on_its_sign": "they agree", "mean_from_3_to_4_in_the_cell": {"r²SCAN+rVV10": -1.5, "RPBE": -0.51, "rev-vdW-DF2": -1.28, "HSE06": -1.11}}, {"reaction": "O(surface) + Cl₂(g) → 2 Cl(surface) + 1/2 O₂(g)", "mean_from_the_starting_surface": {"r²SCAN+rVV10": -1.53, "RPBE": -0.56, "rev-vdW-DF2": -1.09, "HSE06": -1.09}, "methods_on_its_sign": "they agree"}], "taking_off_an_atom": {"about": "The energy to take one atom of the surface into the gas, alone or with ligands from within 5 Å. PET-MAD-S ranked up to 12 unlike atoms that have enough within that reach, mostly with only their own and the nearest others, and DFT relaxed what the easiest of those left behind. That had no further search, so each value is an upper bound on its reaction's energy in this cell. A lone atom was taken from a modified site. Bonds and moves are net changes, since a like atom can drop into the hole. Only these products were tried.", "from_this_surface": [{"leaves_as": "SnCl₄(g)", "its_unpaired_electrons_in_r²SCAN+rVV10": 0, "energy_eV": {"r²SCAN+rVV10": 5.12, "RPBE": 1.17, "rev-vdW-DF2": 3.94, "HSE06": 3.36}, "methods_on_the_sign": "they agree", "bonds_cut": {"Sn–O": 4, "Sn–Cl": 4}, "its_ligands": "It had 2 of its 4 ligands, and took 2 from other atoms.", "atoms_tried": 4, "largest_move_of_the_rest_Å": 0.42}]}, "the_modified_layer": {"about": "All in r²SCAN+rVV10, as means over each group. For the surface's own atoms, two numbers are the values before and after the modification. Bonds are judged by distance. A back bond joins two of the starting surface's atoms, other than H and terminal groups, and counts as broken once it's 25% longer or another atom has gone into it. ICOHP (more negative for a stronger covalent bond, and not a bond energy) and the bond order ICOBI come from our DFT code's own, still provisional projection, and compare only between bonds of the same elements. Bader's charges are left out where their basins are in doubt. Löwdin's depend on the projection, and show only trends.", "added_atoms": [{"atoms": "4 Cl, bonded to 2 Sn", "height_over_those_Å": 1.87, "Bader_charge_e": -0.55, "Löwdin_charge_e": -0.17, "Cl–Sn": {"length_Å": 2.485, "ICOHP_eV": -3.79, "ICOBI": 0.48}}, {"atoms": "4 Cl, bonded to 1 Sn", "height_over_those_Å": 2.34, "Bader_charge_e": -0.58, "Löwdin_charge_e": -0.33, "Cl–Sn": {"length_Å": 2.35, "ICOHP_eV": -5.58, "ICOBI": 0.75}}], "lowest_and_highest_added_atom_over_the_starting_top_Å": [0.5, 0.99], "mean_distance_to_the_nearest_like_added_atom_Å": {"Cl": 3.52}, "the_surface's_atoms": [{"atoms": "8 Sn, bonded to 1 Cl of the added atoms", "rise_Å": 0.03, "Bader_charge_e": [2.55, 2.52], "change_of_Löwdin_charge_e": -0.11, "back_bonds_an_atom": {"before": 5.5, "kept": 5.0, "lost_in_the_exchange": 0.5}, "kept_back_bonds": {"to": "O", "length_Å": [2.07, 2.072], "ICOHP_eV": [-4.66, -4.54], "ICOBI": [0.516, 0.483]}}, {"atoms": "2 Sn, bonded to 2 Cl of the added atoms", "rise_Å": -0.2, "Bader_charge_e": [2.57, 2.49], "change_of_Löwdin_charge_e": -0.15, "back_bonds_an_atom": {"before": 6.0, "kept": 4.0, "lost_in_the_exchange": 2.0}, "kept_back_bonds": {"to": "O", "length_Å": [2.136, 2.033], "ICOHP_eV": [-3.87, -4.93], "ICOBI": [0.403, 0.524]}}], "broken_back_bonds_in_the_cell": 0}, "levels_eV": {"about": "The edges are the highest filled and lowest empty levels on the mesh, from the vacuum over the top face. The whole slab's are often states of its untreated back, so the upper half's take only levels with a third or more of their weight above about the starting slab's middle, and can jump by 1 eV or more as a level crosses that share. They are a thin slab's, which may be surface states, and aren't the bulk's ionisation energy or electron affinity.", "edges": {"r²SCAN+rVV10": {"before": {"whole_slab": [-7.85, -6.41], "upper_half": [-7.85, -6.41]}, "after": {"whole_slab": [-7.9, -6.7], "upper_half": [-7.9, -6.0]}}, "HSE06": {"before": {"whole_slab": [-8.66, -6.23], "upper_half": [-8.66, -6.23]}, "after": {"whole_slab": [-8.57, -6.49], "upper_half": [-8.57, -5.77]}}}, "rise_of_the_vacuum_level_over_the_held_atoms'_potential": {"r²SCAN+rVV10": 0.39, "RPBE": 0.47, "rev-vdW-DF2": 0.36, "HSE06": 0.37}}, "other_structures": {"others_that_r²SCAN+rVV10_relaxed_to_within_0.01_to_0.2_eV_a_cell": 4}, "structure": {"about": "Relaxed in r²SCAN+rVV10, in Cartesian Å, and without its 102 deepest atoms.", "cell": [[11.709, 0.0, 0.0], [4.018, 10.997, 0.0], [0.0, 0.0, 32.0]], "added": ["Cl 7.37 0.96 15.88", "Cl 8.36 10.04 15.88", "Cl 12.30 4.40 15.88", "Cl 3.42 6.59 15.88", "Cl 11.71 0.00 15.45", "Cl 7.86 5.50 15.41", "Cl 10.52 7.36 15.39", "Cl 5.20 3.64 15.39"], "others": ["O 13.13 9.19 14.79", "O 2.59 1.81 14.79", "Sn 1.34 0.94 13.57", "Sn 14.39 10.06 13.57", "Sn 11.89 8.32 13.55", "Sn 3.83 2.68 13.55", "Sn 7.18 0.89 13.54", "Sn 3.30 6.44 13.54", "Sn 12.42 4.56 13.54", "Sn 8.54 10.11 13.54", "Sn 6.53 4.56 13.52", "Sn 9.20 6.43 13.52", "O 5.43 6.28 13.49", "O 10.29 4.72 13.48", "O 7.76 2.94 13.48", "O 7.96 8.05 13.48", "O 3.96 8.43 13.43", "O 9.27 0.83 13.43", "O 6.45 10.17 13.43", "O 11.77 2.57 13.43", "O 12.95 6.56 13.41", "O 2.77 4.44 13.41", "O 10.60 9.91 13.41", "O 5.12 1.08 13.41", "Sn 9.77 2.76 13.24", "Sn 5.95 8.23 13.24", "O 11.71 0.00 12.31", "O 5.21 3.65 12.30", "O 10.51 7.35 12.30", "O 7.86 5.50 12.28", "O 2.58 1.81 12.17", "O 13.14 9.19 12.17", "O 3.35 6.44 11.42", "O 8.53 10.06 11.42", "O 7.19 0.93 11.42", "O 12.38 4.56 11.42", "O 9.76 2.78 11.27", "O 5.96 8.22 11.27"]}, "beyond_DFT": {"method": "The RPA is exact exchange and the random-phase approximation's correlation on PBEsol's orbitals, in our DFT code, as single points without spin on the r²SCAN+rVV10 structures, and rSE adds renormalised single excitations. The slabs have one shifted k-point, or 2×2 where that needed a large correction, and 10 Å or more of vacuum, and the response a cutoff of 200 eV, with our DFT code's own corrections for the mesh and that cutoff. A 2×2 mesh moved three such energies by at most 2%, and six with large corrections by 1 to 22% (about 0.02 eV at most). 400 eV moved three on Si(100) by about 1%. These values haven't been checked against measurements.", "k_mesh": "1×1", "reaction": "O(surface) + 2 HCl(g) → 2 Cl(surface) + H₂O(g)", "mean_from_the_starting_surface_eV": {"RPA": -1.84, "RPA+rSE": -1.7}}, "run_times": ["r²SCAN+rVV10 relaxation of the starting surface in our DFT code, with other functionals' single points (144 atoms): 1,096 s on 16 vCPUs (AMD EPYC).", "r²SCAN+rVV10 relaxations of a gas in our DFT code, with other functionals' single points, 5 runs (2 to 5 atoms): 63 to 800 s each on 8 vCPUs (AMD EPYC).", "relaxations with the treatment undone, on the learned potential PET-MAD-S (1.6): 109 s on 16 vCPUs (Intel Xeon).", "HSE06 single points in our DFT code, from r²SCAN+rVV10's states, 2 runs (144 to 148 atoms): 2,772 to 4,254 s each on 32 vCPUs (AMD EPYC 9755).", "basin hopping on the learned potentials PET-MAD-XS and PET-MAD-S (1.6), 2 runs (148 atoms): 3,367 to 5,710 s each on 16 vCPUs (AMD EPYC, Intel Xeon).", "r²SCAN+rVV10 relaxations of a coverage's candidates in our DFT code, with other functionals' single points (148 atoms): 3,316 s on 16 vCPUs (AMD EPYC).", "relaxations with a learned potential, and not DFT, 3 runs (148 atoms): 1 to 2 s each on one shared H100.", "r²SCAN+rVV10 relaxations of the surfaces that products leave behind, in our DFT code, with other functionals' single points (143 atoms): 789 s on 16 vCPUs (AMD EPYC).", "the RPA on PBEsol's orbitals, in our DFT code, 4 runs (2 to 148 atoms): 12 to 78 s each on one H100."]}